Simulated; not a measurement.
{"formula": "KPdPS4", "space_group": "P4_2/mnm", "property": "electronic permittivity and Born charges", "method": {"name": "HSE06 perturbation theory, with the ions held, on the structure from r²SCAN+rVV10", "program": "dft", "known_error": "In our tests of HSE06 on 19 crystals without moments, the electronic permittivity was typically 2% from the measured one, and at worst 35% too low."}, "notes": ["The indices and the reflectance, at normal incidence, hold well below the gap and above the vibrations, and the polarisability is by Clausius and Mossotti's relation. A single permittivity is a mean over directions, and the single index and the reflectance follow from the mean electronic permittivity. The principal indices are listed lowest first, and the birefringence is their spread.", "Tensors have x along a and y in the plane of a and b, and a Born tensor is that of the atom at its site's listed position, with a row for each direction of the field. An element's sites are numbered in the structure's order.", "The structure's stability wasn't tested in HSE06.", "The remaining notes are on the crystal's structure and ground state.", "A real form can lie above another if it is made at high pressure or temperature. DFT can also misrank two forms, as r²SCAN puts rutile above anatase, and hcp Co above bcc.", "The gap in r²SCAN+rVV10 is typically 20 to 30% too narrow, by our tests."], "values": {"electronic_permittivity": 3.9, "refractive_index": 1.97, "principal_refractive_indices": [1.762, 2.071, 2.071], "birefringence": 0.309, "reflectance_below_the_gap": 0.107, "electronic_polarisability_Å3_per_formula_unit": 22.4, "electronic_permittivity_tensor": [[4.29, 0, 0], [0, 4.29, 0], [0, 0, 3.1]], "born_charges_e": [{"site": "K", "mean": 1.24, "tensor": [[1.22, 0.14, 0], [-0.14, 1.22, 0], [0, 0, 1.28]]}, {"site": "Pd1", "mean": 0.27, "tensor": [[0.42, 0.64, 0], [0.64, 0.42, 0], [0, 0, -0.03]]}, {"site": "Pd2", "mean": 0.39, "tensor": [[0.63, -0.68, 0], [-0.68, 0.63, 0], [0, 0, -0.1]]}, {"site": "P", "mean": 2.55, "tensor": [[3.23, 2.03, 0], [2.03, 3.23, 0], [0, 0, 1.2]]}, {"site": "S1", "mean": -1.06, "tensor": [[-1.43, -0.42, 0], [-0.62, -1.28, 0], [0, 0, -0.48]]}, {"site": "S2", "mean": -1.0, "tensor": [[-1.13, -0.69, -0.09], [-0.69, -1.13, -0.09], [0.08, 0.08, -0.73]]}]}, "structure": {"cell": {"a": 8.573, "c": 10.378}, "sites": [["K", "4d", 0, 0.5, 0.25], ["Pd", "2a", 0, 0, 0], ["Pd", "2b", 0, 0, 0.5], ["P", "4f", 0.2492, 0.2492, 0], ["S", "8i", 0.2288, 0.4873, 0], ["S", "8j", 0.1426, 0.1426, 0.1524]], "relaxed_in": "r²SCAN+rVV10", "starting_structure": "a calculated one from the Materials Project"}, "ground_state": {"method": "r²SCAN+rVV10", "program": "dft", "energy_above_hull_meV_per_atom": 8, "magnetic_order": "none"}, "notes_on_the_results": {"notes": ["The remaining notes are on the crystal's structure and ground state.", "The crystal lies 8 meV per atom above another structure of this formula, one from OQMD in space group I4/mcm."]}, "run_times": {"this_property": ["HSE06 single point (28 atoms, 8 k-points): 26 s on 16 vCPUs (AMD EPYC).", "HSE06 DFPT permittivity and Born charges with their ground state (28 atoms, 8 k-points, further k-points of its own for the field's response): 1.8 min on 32 vCPUs (AMD EPYC).", "Together these used 64 vCPU-minutes."]}}